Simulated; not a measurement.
{"formula": "Ba4SrO5", "space_group": "I4/m", "property": "point defect", "of": {"defect": "La on Ba's site"}, "method": {"name": "HSE06 supercell at one k-point, with the atoms held where r²SCAN left them after a search in PBEsol, and corrected for its size", "program": "VASP 6.6.1, with our DFT code for the band gap and the permittivities, and pydefect 0.10.1 for the correction", "known_error": "Twenty donors' levels were 0.13 eV from measured ones on average, but the eight deeper than 0.1 eV were 0.3 off and the worst 1.2."}, "notes": ["Charges from +1 to −1 were calculated, in a supercell of 50 atoms whose images lie 10.2 Å apart. There, at one mean-value k-point, away from Γ, VASP relaxed eight defect structures with PBEsol, and then, with r²SCAN, the best at each charge that the defect held. A relaxation stops, often at its first step in the second functional, once it is predicted to gain under 4 meV more in the first or 8 meV in the second, and that gain is counted. One that runs out of steps may have up to 50 meV left. The size correction (after Kumagai and Oba) uses a static permittivity of 44 to 67 by axis.", "Only the nearest neighbours are listed, so longer bonds may be left out.", "The remaining notes are on the crystal's structure and ground state.", "The gap in r²SCAN is typically 20 to 30% too narrow, by our tests."], "caution": "Some of these results are doubtful; see the notes after them.", "structure": {"cell": {"a": 8.648, "c": 5.472}, "sites": [["Ba", "8h", 0.2024, 0.3985, 0], ["Sr", "2a", 0, 0, 0], ["O", "2b", 0, 0, 0.5], ["O", "8h", 0.0953, 0.7137, 0]], "relaxed_in": "r²SCAN", "starting_structure": "a calculated one from the Alexandria database"}, "values": {"host_band_gap_eV": 3.49, "stable_charges": [1, 0], "transition_levels": [{"charges": "+1/0", "above_valence_band_eV": 3.49, "below_conduction_band_eV": 0.0, "kind": "shallow donor"}]}, "ground_state": {"method": "r²SCAN", "program": "our DFT code", "energy_above_hull_meV_per_atom": 15, "magnetic_order": "none"}, "notes_on_the_results": {"notes": ["VASP then ran HSE06 on two of the defect's structures and on the perfect cell, with the atoms held. Those are the states that were stable in r²SCAN or might become so, and the hybrid hasn't tested any other charge. The valence-band top is the perfect cell's highest level, moved by r²SCAN's step from its k-point to the true top, and the gap of 3.5 eV is HSE06's by our DFT code.", "As the Fermi level rises through the gap, the defect's charge goes from +1 to 0. (+1/0) is shallow: no deeper state of its electron was found, and a hydrogen-like model with a calculated band mass of 0.49 free-electron masses binds it by under 0.01 eV. No negative state was found to be stable in the gap.", "Counting from the valence-band top, the study from r²SCAN's energies, in the same gap, has (+1/0) shallow, under 0.01 eV from the conduction-band bottom by a hydrogen-like model.", "At a charge of +1, it has 6 O at 2.50 Å, where Ba had 6 O at 2.72 to 2.88 Å.", "In HSE06 some of the charge is in a band at a charge of 0, so that state is left out.", "Where La has a partly filled d or f shell, its levels are less sure, since its structures and spins are r²SCAN's, and a hybrid too can misplace such a shell. At a charge of −1 the extra electrons spread widely from each of the search's usual starting structures that settled in PBEsol, whose conduction band lies too low. So four distorted starting structures were relaxed again at a k-point where that band lies 0.63 eV higher. None gave a settled structure with those electrons localised in the gap. A DX centre isn't ruled out.", "These further numbers aren't settled. A state at a charge of 0 isn't counted, since some of the charge is in a band. If it is counted, then by HSE06's own states, at +1 and 0, (+1/0) lies 0.01 eV below the conduction-band bottom. The energy of so spread an electron depends on the cell. At its one k-point, the perfect crystal's lowest empty level lies 0.13 eV above the conduction-band bottom, and the electron gains up to 0.13 eV by exchange with itself.", "A shallow level's depth isn't the hybrid's own, since the model takes its mass and permittivity from the study in r²SCAN. HSE06 often makes so wide a gap too narrow, by a few tenths of an eV or, in the widest, by over 2 eV, so levels may lie further from one edge or both than is given, and one just inside the true gap may be missed."]}, "run_times": {"this_property": ["Our DFT code, r²SCAN single point (10 atoms, 45 k-points): 5 s on 4 vCPUs (AMD EPYC).", "Our DFT code, HSE06 single point with band energies (10 atoms, 45 k-points, bands at 2 k-points): 31 s on 16 vCPUs (AMD EPYC).", "Our DFT code, r²SCAN single point with band energies (10 atoms, 6×6×6 k-mesh, bands at 4 k-points): 8 s on 4 vCPUs (AMD EPYC).", "Our DFT code, r²SCAN DFPT Γ-point phonons, permittivity and Born charges with their ground state (10 atoms, 96 k-points, further k-points of its own for the field's response): 28 s on 16 vCPUs (AMD EPYC).", "pydefect, finite-size charge corrections, 8 runs: 2 to 3 s each on 4 vCPUs (AMD EPYC), summing to 23 s.", "Its runs, timed or not, include those on the perfect crystal, and the semilocal search for the defect's structures."]}}